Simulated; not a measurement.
{"formula": "Sr2DyNbO6", "space_group": "P2_1/c", "property": "lattice thermal conductivity", "of": {"temperature_K": 600}, "method": {"name": "the phonons' Boltzmann equation with three-phonon, four-phonon and isotope scattering, and wave-like tunnelling between branches, on forces from r²SCAN", "program": "Our DFT code, phono3py 4.13 and FourPhonon 1.3, with our own scripts for the force constants", "known_error": "In our tests near 300 K, some in PBEsol, crystals that were too anharmonic for this method or had imaginary modes came out at 0.3 to 4 times the measured value."}, "notes": ["The crystal is taken as perfectly ordered, and any mixing of its elements on one kind of site, as in a solid solution, would usually lower the conductivity, and greatly if their masses differ widely.", "Wavevectors q are in the reciprocal axes of the conventional cell.", "Our tests of these vibrations against measurement had no crystal with a partly filled 4f shell in the core.", "The remaining notes are on the crystal's structure and ground state.", "Dy is calculated as trivalent, with its 4f electrons held in the core, so their moment and levels are left out. Its PAW file is pslibrary's, regenerated with an added f projector that was set by agreement with VASP.", "The gap in r²SCAN is usually too narrow, but the 4f levels that are left out, above all Pr's and Tb's, can really lie inside a wide gap, and make the real one narrower still."], "caution": "Some of these results are doubtful; see the notes after them.", "structure": {"cell": {"a": 5.806, "b": 5.887, "c": 10.067, "beta": 125.01}, "sites": [["Sr", "4e", 0.2583, 0.0375, 0.7496], ["Dy", "2a", 0, 0, 0], ["Nb", "2d", 0.5, 0, 0.5], ["O", "4e", 0.1837, 0.0243, 0.2654], ["O", "4e", 0.2676, 0.6968, 0.0416], ["O", "4e", 0.351, 0.2253, 0.0453]], "relaxed_in": "r²SCAN", "starting_structure": "a calculated one from the Open Quantum Materials Database"}, "values": {"conductivity_W_per_m_K": null}, "ground_state": {"method": "r²SCAN", "program": "our DFT code", "energy_above_hull_meV_per_atom": 0, "magnetic_order_without_4f_moments": "none"}, "notes_on_the_results": {"notes": ["The conductivity isn't settled, since at 600 K the calculated widths of its phonons are on average 8.0% of their frequencies, and we trust this perturbation theory only up to 8%. The fitted force constants give no imaginary phonon.", "The solution itself came to 1.64 W/(m K), as a mean over directions. That and the figures below may be far off, and count as no values. In our tests, crystals that were too anharmonic mostly came out at 0.4 to 0.9 times their measured conductivities, but CuI at 4 times. The force constants were fitted to the forces in 70 randomly displaced supercells, with Born charges found by perturbation theory in our DFT code with r²SCAN.", "By direction, the solution came to 1.63 W/(m K) along a, 1.61 along b and 1.62 along c, and its principal values are 1.59, 1.61 and 1.73. The lowest lies 23° from c.", "The heat capacity is 2.78 MJ/(m³ K). In displacements as large as classical thermal motion's, the cubic forces are 21% of the harmonic ones. The strongest bonds set that figure, which says little of a loosely held atom. Over all the modes, most of which carry little heat, the phonons' widths are on average 8.0% of their frequencies. Four-phonon collisions make 20% of the scattering of those that carry the heat.", "Half of the heat is carried by phonons below 59 cm⁻¹, and nine tenths below 216, in a spectrum that reaches 783. Half is carried by free paths of over 9.5 nm, in modes that hold 0.47% of the heat capacity. Half is carried by phonons that are faster than 2.7 km/s, and half by those that live longer than 2.7 ps. These medians follow whichever modes still carry the heat, so more scattering can raise them.", "By frequency, in steps of 50 cm⁻¹ from zero, the shares of the heat are 40, 29, 15, 5, 2, 1, 2 and 2%, with 4% above 400. By branch, counted from the lowest at each wavevector, the first 6 carry 22, 19, 23, 1, 2 and 1%, and the other 54 together 32%.", "These are the 8 modes with the largest shares of the heat on this mesh of 315 wavevectors, each with its number of equivalent wavevectors, its frequency, speed and lifetime, and their joint share: branch 3 at q = (1/9, 0, 0), ×2, 48 cm⁻¹, 5.8 km/s, 7.2 ps, 3.9%; branch 3 at q = (0, 0, 1/5), ×2, 52 cm⁻¹, 6.2 km/s, 5.6 ps, 3.5%; branch 3 at q = (1/9, 0, −1/5), ×2, 45 cm⁻¹, 6.0 km/s, 5.9 ps, 3.3%; branch 3 at q = (0, 1/7, 1/5), ×4, 71 cm⁻¹, 5.7 km/s, 3.2 ps, 3.1%; branch 3 at q = (0, 1/7, 0), ×2, 49 cm⁻¹, 5.7 km/s, 5.0 ps, 3.0%; branch 1 at q = (0, 1/7, 0), ×2, 28 cm⁻¹, 3.3 km/s, 13 ps, 2.6%; branch 3 at q = (1/9, 1/7, −1/5), ×4, 67 cm⁻¹, 5.6 km/s, 2.7 ps, 2.5%; branch 1 at q = (0, 0, 1/5), ×2, 27 cm⁻¹, 3.3 km/s, 13 ps, 2.3%. The modes nearest Γ also stand for the longer waves that the mesh misses, so their shares, and those of the lowest frequencies, depend on the mesh. The four-phonon rates are sampled at random, so the lifetime and share of a mode that is scattered mostly that way can be far off.", "It would be 17% higher without four-phonon scattering, the same with one isotope of each element, and the same by relaxation times, which treat every collision as resisting the flow. Tunnelling between modes gives 39% of it, or 0.64 W/(m K), which is left out of the shares of the heat above. Our own correction for the longest sound waves, which phono3py's mesh samples poorly, gives 11% of the conductivity. In grains of 100 nm, whose walls scatter every phonon, it is 1.50 W/(m K), or 91% as much. That includes 0.64 W/(m K) of tunnelling, which was calculated again with the walls' scattering added to the modes' widths. Of the heat in those grains, tunnelling aside, half is carried below 68 cm⁻¹ and nine tenths below 256, and the lowest three branches carry 59%. Tunnelling isn't calculated again for the mean values without four-phonon scattering and with one isotope of each element, but is held at 0.64 W/(m K).", "By the fitted force constants, the lowest optical mode at Γ is 85 cm⁻¹, with 41% of its kinetic energy on Dy, 37% on Sr and 14% on O; and the lowest mode of the waves that double the cell, at q = (0, 0, 1/2), is 61 cm⁻¹, moving the atoms mostly along a, with 37% of its kinetic energy on Dy, 34% on Sr, 16% on O and 13% on Nb. A mode can be low because its atoms are heavy, so these shares needn't show which atom is held most loosely.", "At 600 K its phonons are strongly damped. Heat then also shifts their frequencies, which is left out, and can change the value by a third or more. The 4f levels of Dy, which scatter phonons and hold heat in a real crystal, are left out.", "A separate calculation of its harmonic spectrum, by frozen waves, found no imaginary mode at its own wavevectors."]}, "run_times": {"this_property": ["Drawing of randomly displaced supercells: 2 s on 4 vCPUs (AMD EPYC).", "Our DFT code, r²SCAN single point, 66 runs: from 8 s (60 atoms, 6 k-points) to 37 s (100 atoms, 9 k-points) on 16 vCPUs (AMD EPYC), summing to 16 min.", "Our DFT code, r²SCAN single point, 8 runs: from 19 s to 22 s (both of those: 60 atoms, 4 k-points) on 4 vCPUs (AMD EPYC), summing to 2.8 min.", "Our DFT code, r²SCAN DFPT permittivity and Born charges with their ground state (20 atoms, 36 k-points, 144-point k-mesh for the field's response in a reduced basis): 2.3 min on 16 vCPUs (AMD EPYC).", "phono3py and FourPhonon, phonon Boltzmann transport with three-phonon scattering and randomly sampled four-phonon processes, after a fit of force constants to given forces (20 atoms, 315 three-phonon q-points): 5.0 min on 16 vCPUs (Intel Xeon).", "Together these used 6.3 vCPU-hours."]}}